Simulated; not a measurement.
{"formula": "Pt6AuB3", "space_group": "P1", "property": "relaxed structure and formation energy", "method": {"name": "r²SCAN", "program": "our DFT code", "known_error": "On alloys and other crystals with few anions or none in our tests, it missed measured formation enthalpies by 0.05 eV per atom and volumes by 1.5% on average. Its competing phases and elements may have used any of our builds. Put on one zero, their energies agreed within 0.13 meV per atom in nine of ten, but about one magnetic run in fifty ended in another state."}, "notes": ["A learned potential took the relaxation's first steps, and DFT finished it. No distortion of lower symmetry was looked for, except any that an order of spins or orbitals brings, so the crystal may be unstable against one.", "The values with spin–orbit coupling rest on a further run, with no atom moved. All the others leave it out. In our tests on six compounds, our DFT code and VASP differed by 0.01 eV per atom on average in the coupling's effect on the formation energy.", "The hull is built from a list of measured and predicted phases of these elements, in the same method. Most of those were relaxed by a learned potential and then loosely by DFT, which in a few left the potential's cell as it was.", "In our tests the cohesive energies of 22 transition metals missed by 0.4 eV per atom on average, and a compound carries its elements' errors in proportion.", "The states at the Fermi level are averaged over about 0.1 eV.", "A label such as Pt1 counts that element's sites, in the structure's order.", "The formation energy is relative to fcc Pt, fcc Au and α-rhombohedral B.", "Our list of phases has no other structure of this formula, so none was compared."], "values": {"formation_energy_eV_per_atom": -0.163, "energy_above_hull_meV_per_atom": 94, "cohesive_energy_eV_per_atom": 5.77, "band_gap_eV": 0.0, "states_at_fermi_level_per_eV_per_atom": 0.35, "unenhanced_sommerfeld_coefficient_mJ_per_K2_per_mol_of_atoms": 0.81, "density_g_per_cm3": 16.91, "volume_Å3_per_atom": 13.75, "magnetic_order": "none", "formation_energy_with_spin_orbit_eV_per_atom": -0.131, "band_gap_with_spin_orbit_eV": 0.0, "states_at_fermi_level_with_spin_orbit_per_eV_per_atom": 0.36, "dimensions_of_bonding": 3, "is_polar": true, "nearest_neighbours_Å": {"Pt–B": 2.07, "Pt–Au": 2.76}, "neighbours": {"Pt1": "2 B at 2.10 and 2.16 Å (95° apart), 6 Pt at 2.80 to 2.84 Å and 2 Au at 2.81 Å", "Pt2": "3 B (1 at 2.13, 1 at 2.25 and 1 at 2.75 Å, the nearest two 102° apart), 8 Pt at 2.80 to 2.97 Å and 2 Au at 2.88 and 2.96 Å", "Pt3 and Pt6": "3 B at 2.07 to 2.18 Å, 5 Pt at 2.66 to 3.04 Å and 1 Au at 2.81 to 2.98 Å", "Pt4": "3 B (1 at 2.11, 1 at 2.12 and 1 at 2.22 Å), 3 Pt (1 at 2.74, 1 at 2.87 and 1 at 2.91 Å) and 1 Au at 2.77 Å", "Pt5": "3 B (1 at 2.13, 1 at 2.14 and 1 at 2.35 Å), 6 Pt at 2.66 to 2.86 Å and 2 Au at 2.76 and 2.87 Å", "Au": "9 Pt at 2.76 to 2.98 Å and 1 B at 2.82 Å [3 more B at 3.20 to 3.27 Å]", "B1": "6 Pt at 2.13 to 2.25 Å", "B2": "5 Pt at 2.11 to 2.35 Å and 1 Au at 2.82 Å", "B3": "6 Pt (5 at 2.07 to 2.15 and 1 at 2.75 Å)"}, "lowest_mixture_of_other_formulas": [{"formula": "Pt2B", "space_group": "Pnnm", "share_of_atoms": 0.9, "formation_energy_eV_per_atom": -0.285, "structure_is_by_analogy": true}, {"formula": "Au", "share_of_atoms": 0.1}], "energy_above_that_mixture_meV_per_atom": 94}, "structure": {"cell": {"a": 5.578, "b": 5.623, "c": 5.608, "alpha": 65.4, "beta": 60.45, "gamma": 85.13}, "sites": [["Pt", "1a", 0, 0, 0], ["Pt", "1a", 0.0196, 0.0861, 0.4556], ["Pt", "1a", 0.0408, 0.5185, 0.5806], ["Pt", "1a", 0.3961, 0.4545, 0.8413], ["Pt", "1a", 0.4998, 0.992, 0.5016], ["Pt", "1a", 0.7465, 0.4932, 0.201], ["Au", "1a", 0.497, 0.9361, 0.0166], ["B", "1a", 0.1085, 0.7413, 0.7768], ["B", "1a", 0.3604, 0.3828, 0.2594], ["B", "1a", 0.7638, 0.6979, 0.4427]], "relaxed_in": "r²SCAN", "before_relaxation": {"source": "a calculated one from the Alexandria database", "space_group": "P1", "cell": {"a": 5.63, "b": 5.645, "c": 5.663, "alpha": 65.61, "beta": 60.26, "gamma": 85.39}, "sites": [["Pt", "1a", 0, 0, 0], ["Pt", "1a", 0.0174, 0.0801, 0.4585], ["Pt", "1a", 0.0384, 0.517, 0.579], ["Pt", "1a", 0.3905, 0.4514, 0.8444], ["Pt", "1a", 0.4979, 0.9895, 0.5016], ["Pt", "1a", 0.7467, 0.4899, 0.2028], ["Au", "1a", 0.4958, 0.9291, 0.0181], ["B", "1a", 0.1055, 0.7386, 0.7782], ["B", "1a", 0.36, 0.3828, 0.2583], ["B", "1a", 0.7608, 0.6954, 0.4439]]}}, "notes_on_the_results": {"notes": ["No lower state came from starting with parallel spins."]}, "run_times": {"relaxation_and_ground_state": ["The learned potential PET-MAD, first guess at the structure, which DFT may not use (10 atoms): 14 s on 4 vCPUs (AMD EPYC).", "Our DFT code, r²SCAN single point (10 atoms, 4×4×4 k-mesh, spin-polarised): 19 s on 4 vCPUs (AMD EPYC).", "Our DFT code, r²SCAN single point, 4 runs (10 atoms): from 10 s (252 k-points, light settings) to 29 s (9×9×9 k-mesh) on 16 vCPUs (AMD EPYC), summing to 74 s.", "Our DFT code, r²SCAN relaxation, 2 runs (10 atoms): 26 s (294 k-points, 7 steps) and 38 s (9×9×9 k-mesh, 4 steps) on 16 vCPUs (AMD EPYC).", "Our DFT code, r²SCAN single point with band energies (10 atoms, 7×7×7 k-mesh, bands at 826 k-points): 32 s on 16 vCPUs (AMD EPYC).", "Our DFT code, r²SCAN single point with density of states (10 atoms, 150 k-points, 1,200-point k-mesh for the density of states): 20 s on 16 vCPUs (AMD EPYC).", "Our DFT code, r²SCAN+SOC single point with density of states (10 atoms, 150 k-points, 1,200-point k-mesh for the density of states): 88 s on 16 vCPUs (AMD EPYC).", "Together these used 76 vCPU-minutes."]}}